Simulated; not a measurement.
{"series": "A molecule breaks one of a surface atom's bonds (the etchant: HF; the proton's relay: a group of the surface; the surface: β-Si₃N₄(0001) with 6.0 OH and 6.0 NH per nm²; the site: 1; the atom's end groups at first: F; the kind of bond: one to the solid; the earlier steps' gas: HF)", "what_changes": "the number of earlier steps on that atom, and where an atom has unlike bonds the one that breaks", "about": "These values are gathered from the members' own records, and the series may have further members that aren't given here. A pair of members is compared in the methods that have both. The methods disagree on it if two put it in opposite orders, each by more than any stated margin, and it's otherwise too close to tell if one is within that margin. Signs are counted likewise. A percentage is null where the mean size is within the margin. Agreement between methods doesn't show that they're right.", "quantities": [{"quantity": "the barrier from the lowest earlier minimum on the surface to the saddle, in eV"}, {"quantity": "the largest rise on the whole way from the reactants to the products, any desorption included, in eV"}, {"quantity": "the saddle's energy from the gas, in eV"}, {"quantity": "the adsorption energy, in eV"}, {"quantity": "the reaction energy, in eV", "methods_and_checks": ["Plane-wave PAW DFT on slabs in VASP 6.6.1, with no zero-point terms. A learned potential proposed the structures, r²SCAN+rVV10 converged them, and any other method is a single point on those. Where 17 saddles from the same search were set against experiments, mostly for small molecules on silicon and metals, r²SCAN+rVV10's energy from the gas was off by 0.38 eV on average (70% of their mean size), and too low in 16. Against seven measured activation energies of eliminations from silanes, halodisilanes and germanes in the gas, r²SCAN+rVV10 with zero-point terms was off by 0.18 eV on average (8%), and missed our mark on the changes between like reactions (0.28 eV off, or about 100% of their mean size). On those molecules ωB97M-V (7%) and CCSD(T) (5%) met our marks. The highest step of one atom's removal didn't predict the measured activation energies of eight whole etches of Si and SiO₂, and missed our mark. Three of those, all by halogens or their atoms, had a stage for which no path to a stable product was found, and the other five were off by 0.8 eV on average (about 80%). These checks, and any counts of repeated searches, are from calculations in our DFT code, another code. The quickest 26 of 28 steps that were searched afresh in both codes had the same sort of outcome, though in one a search found only a part of the path. Their r²SCAN+rVV10 barriers and other energies differed by a mean 0.018 eV (under 2%), and by at most 0.05 eV but for two reaction energies (0.13 and 0.28 eV), whose searches probably found different products. The other 2 weren't compared. RPBE has no dispersion term, so can put a state that dispersion binds, as it does a large adsorbed molecule, far too high. The methods' agreement is therefore also counted without it. A value “on a cluster” is a hybrid's on the slab, corrected to the named method on a cluster that is cut from it, and so isn't independent of that hybrid's."], "agreement": {"margin": 0.03, "all methods but RPBE and CCSD(T) on a cluster and ωB97M-V on a cluster": {"on_each_pair's_order": {"agree": 3, "disagree": 0}}, "all methods": {"on_each_pair's_order": {"agree": 3, "disagree": 0}}, "HSE06-D3(BJ) against r²SCAN+rVV10": {"on_each_pair's_order": {"agree": 3, "disagree": 0}, "mean_difference": 0.133, "mean_absolute_difference_as_percent_of_the_mean_size": 33.9}, "rev-vdW-DF2 against r²SCAN+rVV10": {"on_each_pair's_order": {"agree": 3, "disagree": 0}, "mean_difference": 0.0867, "mean_absolute_difference_as_percent_of_the_mean_size": 22.0}, "RPBE against r²SCAN+rVV10": {"on_each_pair's_order": {"agree": 3, "disagree": 0}, "mean_difference": 0.193, "mean_absolute_difference_as_percent_of_the_mean_size": 123.7}}}]}